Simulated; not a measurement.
{"formula": "Sc6In5Al", "space_group": "Cmmm", "property": "relaxed structure and formation energy", "method": {"name": "r²SCAN", "program": "dft", "known_error": "On alloys and other crystals with few anions or none in our tests, it missed measured formation enthalpies by 0.05 eV per atom and volumes by 1.5% on average. Its competing phases and elements may have used any of our builds. Put on one zero, their energies agreed within 0.13 meV per atom in nine of ten, but about one magnetic run in fifty ended in another state."}, "notes": ["A learned potential took the relaxation's first steps, and DFT finished it. No distortion of lower symmetry was looked for, except any that an order of spins or orbitals brings, so the crystal may be unstable against one.", "The hull is built from a list of measured and predicted phases of these elements, in the same method. Most of those were relaxed by a learned potential and then loosely by DFT, which in a few left the potential's cell as it was.", "In our tests the cohesive energies of 22 transition metals missed by 0.4 eV per atom on average, and a compound carries its elements' errors in proportion.", "The states at the Fermi level are averaged over about 0.1 eV.", "A label such as Sc1 counts that element's sites, in the structure's order.", "The formation energy is relative to hcp Sc (ferromagnetic in r²SCAN, unlike the real metal; the moments lower that metal by about 40 meV per Sc atom), tetragonal In and fcc Al.", "Our list of phases has no other structure of this formula, so none was compared.", "r²SCAN can give a metal moments that are too large, or that the real one lacks, and can choose the wrong order."], "structure": {"cell": {"a": 4.475, "b": 13.449, "c": 8.684}, "sites": [["Sc", "4k", 0, 0, 0.2538], ["Sc", "8n", 0, 0.3344, 0.254], ["In", "2b", 0.5, 0, 0], ["In", "4i", 0, 0.167, 0], ["In", "4j", 0, 0.1624, 0.5], ["Al", "2c", 0.5, 0, 0.5]], "relaxed_in": "r²SCAN", "before_relaxation": {"source": "a calculated one from the Alexandria database", "space_group": "Cmmm", "cell": {"a": 4.498, "b": 13.477, "c": 8.693}, "sites": [["Sc", "4k", 0, 0, 0.2548], ["Sc", "8n", 0, 0.3347, 0.2546], ["In", "2b", 0.5, 0, 0], ["In", "4i", 0, 0.167, 0], ["In", "4j", 0, 0.1627, 0.5], ["Al", "2c", 0.5, 0, 0.5]]}}, "values": {"formation_energy_eV_per_atom": -0.536, "energy_above_hull_meV_per_atom": 7, "cohesive_energy_eV_per_atom": 3.85, "band_gap_eV": 0.0, "states_at_fermi_level_per_eV_per_atom": 0.55, "unenhanced_sommerfeld_coefficient_mJ_per_K2_per_mol_of_atoms": 1.29, "density_g_per_cm3": 5.53, "volume_Å3_per_atom": 21.78, "magnetic_order": "antiferromagnetic", "kind_of_order_is_decided_in_this_method": true, "net_moment_μB_per_formula_unit": 0.0, "dimensions_of_bonding": 3, "is_polar": false, "nearest_neighbours_Å": {"Sc–In": 3.06, "Sc–Al": 3.09}, "neighbours": {"Sc1": "6 In (2 at 3.06, 2 at 3.14 and 2 at 3.15 Å), 2 Al at 3.09 Å and 4 Sc at 3.16 Å [cuboctahedron]", "Sc2": "1 Al at 3.09 Å, 7 In at 3.09 to 3.15 Å and 4 Sc (2 at 3.16 and 2 at 3.19 Å) [cuboctahedron]", "In1": "8 Sc (4 at 3.13 and 4 at 3.14 Å) and 4 In at 3.17 Å [cuboctahedron]", "In2": "8 Sc (4 at 3.14 and 4 at 3.15 Å) and 4 In (2 at 3.16 and 2 at 3.17 Å) [cuboctahedron]", "In3": "8 Sc (2 at 3.06, 4 at 3.09 and 2 at 3.15 Å), 2 Al at 3.13 Å and 2 In at 3.25 Å [cuboctahedron]", "Al": "8 Sc at 3.09 Å and 4 In at 3.13 Å [cuboctahedron]"}, "lowest_mixture_of_other_formulas": [{"formula": "ScIn", "space_group": "P4/mmm", "share_of_atoms": 0.75, "formation_energy_eV_per_atom": -0.556, "structure_is_from": "the Materials Project"}, {"formula": "ScAl2", "space_group": "Fd-3m", "share_of_atoms": 0.125, "formation_energy_eV_per_atom": -0.53, "structure_is_from": "the Materials Project"}, {"formula": "Sc2In", "space_group": "P6_3/mmc", "share_of_atoms": 0.125, "formation_energy_eV_per_atom": -0.477, "structure_is_from": "the Materials Project"}], "energy_above_that_mixture_meV_per_atom": 7}, "notes_on_the_results": {"notes": ["The relaxed crystal is itself among the listed phases, one from Alexandria."]}, "run_times": {"relaxation_and_ground_state": ["The learned potential PET-MAD, first guess at the structure, which DFT may not use (12 atoms): 9 s on 4 vCPUs (AMD EPYC).", "r²SCAN single point, 2 runs (12 atoms): 13 s (162 k-points, light settings) and 16 s (45 k-points, spin-polarised) on 4 vCPUs (AMD EPYC).", "r²SCAN single point, 41 runs (spin-polarised): from 8 s (12 atoms, 162 k-points, light settings) to 49 s (24 atoms, 162 k-points) on 16 vCPUs (AMD EPYC), summing to 14 min.", "r²SCAN relaxation, 3 runs (spin-polarised): from 25 s (12 atoms, 144 k-points, 6 steps) to 49 s (24 atoms, 90 k-points, 5 steps) on 16 vCPUs (AMD EPYC), summing to 1.9 min.", "r²SCAN single point with band energies (12 atoms, 400 k-points, bands at 166 k-points, spin-polarised): 72 s on 16 vCPUs (AMD EPYC).", "Together these used 4.6 vCPU-hours."]}}